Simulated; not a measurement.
{"material": "amorphous Zr₀.₉Ti₀.₁O₂ on 4H-SiC", "family": "amorphous insulators on GaN and silicon carbide", "design": {"channel": "4H-SiC", "host": "Zr", "guest": "Ti", "share": 0.1, "nitrogen": 0}, "what": "one periodic stack of amorphous Zr₀.₉Ti₀.₁O₂ and 4H-SiC(0001), with two interfaces", "formula": "Ti3Zr28C120H24O74Si120", "method": "Quenched from the melt with the learned potential PET-MAD, and partly relaxed in r²SCAN with the channel's inner planes held. The barriers use this stack's line-up, HSE06 edges for the channel, and dielectric-dependent PBE0 edges for the vibrating glass. The channel is two mirrored halves, whose backs are capped with hydrogen and face each other across a gap.", "check_against_measurements": {"summary": "Barriers for holes were compared with 18 photoemission values from three groups, mostly of simple oxides on GaN. A change of insulator within one group's values was 0.63 eV off, against 1.03 eV for predicting no change, but among the metal oxides alone it was hardly better than predicting no change. Barriers for electrons failed the same check (1.6 eV off, no better than no change), and oxynitrides, the interface's own dipole and the other properties are unchecked.", "properties": {"barrier for holes": {"bar": "missed, with an error in a change of 0.63 eV, where 0.5 was allowed and predicting no change gives 1.03", "least_change_taken_as_resolved": "0.65 eV"}}, "failed": {"barrier for electrons": "an error in a change of 1.63 eV, against a bar of 0.50 and 1.60 for predicting no change"}}, "known_limit": "Against 12 measured cases on GaN and SiC, ten of this method's conduction edges were within about 0.8 eV, as often high as low. MgO's was about 3 eV too low, and that of an oxide of Al and Ti 1.5 eV too high. So a change in the barrier for electrons between insulators was no better than predicting none.", "caveats": ["By our own rule, a cell is partly crystallised if its cations' strongest Bragg peak is over half a perfect crystal's. Glassy ones have 0.15 to 0.4 of it, and some lie between.", "The hybrid's gaps of these glasses can miss those of real films by about 2 eV either way. Silica's is 9.9 eV against a measured 8.9 (Afanas'ev and Stesmans, 2000), and MgO's barriers on GaN are 2.3 eV for holes and 0.1 for electrons, against a measured 1.2 and 2.8 (Supardan and colleagues, 2019)."], "quench_ps": 13.8, "partly_crystallised": false, "strongest_bragg_peak_of_the_cations": 0.302, "barriers_ev": {"electrons": 0.619, "holes": 1.77}, "r2scan_gap_at_one_k_point_ev": 2.292, "largest_force_left_ev_angstrom": 0.427, "structure_from_learned_potential": {"lattice_angstrom": [[9.228, 5.328, 0.0], [-9.228, 5.328, 0.0], [0.0, 0.0, 43.727]], "sites_fractional": [["Si", 0.0043, 0.5039, 0.6284], ["Si", 0.1695, 0.8347, 0.6275], ["Si", 0.9983, 0.0009, 0.6282], ["Si", 0.1661, 0.3317, 0.6286], ["Si", 0.337, 0.6727, 0.6272], ["Si", 0.3384, 0.1665, 0.6267], ["Si", 0.4949, 0.4942, 0.6257], ["Si", 0.6665, 0.8283, 0.6265], ["Si", 0.5087, 0.0011, 0.6258], ["Si", 0.6707, 0.3368, 0.6284], ["Si", 0.8373, 0.6689, 0.6259], ["Si", 0.8351, 0.1708, 0.6271], ["C", 0.1685, 0.668, 0.6127], ["C", 0.3379, 1.0, 0.613], ["C", 0.1688, 0.1664, 0.6135], ["C", 0.3314, 0.5006, 0.6134], ["C", 0.5036, 0.8333, 0.6117], ["C", 0.5031, 0.3328, 0.6122], ["C", 0.6658, 0.6624, 0.6121], ["C", 0.832, 0.0003, 0.6131], ["C", 0.6705, 0.1718, 0.6124], ["C", 0.8369, 0.5009, 0.6131], ["C", 0.0031, 0.8368, 0.613], ["C", 0.0029, 0.3361, 0.6134], ["Si", 0.1666, 0.6665, 0.5695], ["Si", 0.3339, 0.9999, 0.5694], ["Si", 0.1668, 0.1665, 0.5698], ["Si", 0.3324, 0.5, 0.5696], ["Si", 0.5006, 0.8332, 0.5689], ["Si", 0.5009, 0.3331, 0.5691], ["Si", 0.6663, 0.6658, 0.569], ["Si", 0.8329, 0.0001, 0.5696], ["Si", 0.6675, 0.168, 0.5693], ["Si", 0.8339, 0.4997, 0.5696], ["Si", 0.0008, 0.8343, 0.5695], ["Si", 0.0007, 0.3341, 0.5697], ["C", 0.1667, 0.5, 0.5549], ["C", 0.3333, 0.8333, 0.5549], ["C", 0.1667, 1.0, 0.5549], ["C", 0.3333, 0.3333, 0.5549], ["C", 0.5, 0.6667, 0.5549], ["C", 0.5, 0.1667, 0.5549], ["C", 0.6667, 0.5, 0.5549], ["C", 0.8333, 0.8333, 0.5549], ["C", 0.6667, 1.0, 0.5549], ["C", 0.8333, 0.3333, 0.5549], ["C", 0.0, 0.6667, 0.5549], ["C", 0.0, 0.1667, 0.5549], ["Si", 0.1667, 0.5, 0.5115], ["Si", 0.3333, 0.8333, 0.5115], ["Si", 0.1667, 1.0, 0.5115], ["Si", 0.3333, 0.3333, 0.5115], ["Si", 0.5, 0.6667, 0.5115], ["Si", 0.5, 0.1667, 0.5115], ["Si", 0.6667, 0.5, 0.5115], ["Si", 0.8333, 0.8333, 0.5115], ["Si", 0.6667, 1.0, 0.5115], ["Si", 0.8333, 0.3333, 0.5115], ["Si", 0.0, 0.6667, 0.5115], ["Si", 0.0, 0.1667, 0.5115], ["C", 0.1667, 0.6667, 0.4971], ["C", 0.3333, 0.0, 0.4971], ["C", 0.1667, 0.1667, 0.4971], ["C", 0.3333, 0.5, 0.4971], ["C", 0.5, 0.8333, 0.4971], ["C", 0.5, 0.3333, 0.4971], ["C", 0.6667, 0.6667, 0.4971], ["C", 0.8333, 0.0, 0.4971], ["C", 0.6667, 0.1667, 0.4971], ["C", 0.8333, 0.5, 0.4971], ["C", 0.0, 0.8333, 0.4971], ["C", 0.0, 0.3333, 0.4971], ["Si", 0.1667, 0.6667, 0.454], ["Si", 0.3333, 0.0, 0.454], ["Si", 0.1667, 0.1667, 0.454], ["Si", 0.3333, 0.5, 0.454], ["Si", 0.5, 0.8333, 0.454], ["Si", 0.5, 0.3333, 0.454], ["Si", 0.6667, 0.6667, 0.454], ["Si", 0.8333, 0.0, 0.454], ["Si", 0.6667, 0.1667, 0.454], ["Si", 0.8333, 0.5, 0.454], ["Si", 0.0, 0.8333, 0.454], ["Si", 0.0, 0.3333, 0.454], ["C", 1.0, 0.5, 0.4397], ["C", 0.1667, 0.8333, 0.4397], ["C", 0.0, 0.0, 0.4397], ["C", 0.1667, 0.3333, 0.4397], ["C", 0.3333, 0.6667, 0.4397], ["C", 0.3333, 0.1667, 0.4397], ["C", 0.5, 0.5, 0.4397], ["C", 0.6667, 0.8333, 0.4397], ["C", 0.5, 1.0, 0.4397], ["C", 0.6667, 0.3333, 0.4397], ["C", 0.8333, 0.6667, 0.4397], ["C", 0.8333, 0.1667, 0.4397], ["Si", 1.0, 0.5, 0.3964], ["Si", 0.1667, 0.8333, 0.3964], ["Si", 0.0, 0.0, 0.3964], ["Si", 0.1667, 0.3333, 0.3964], ["Si", 0.3333, 0.6667, 0.3964], ["Si", 0.3333, 0.1667, 0.3964], ["Si", 0.5, 0.5, 0.3964], ["Si", 0.6667, 0.8333, 0.3964], ["Si", 0.5, 1.0, 0.3964], ["Si", 0.6667, 0.3333, 0.3964], ["Si", 0.8333, 0.6667, 0.3964], ["Si", 0.8333, 0.1667, 0.3964], ["C", 0.1667, 0.6667, 0.382], ["C", 0.3333, 0.0, 0.382], ["C", 0.1667, 0.1667, 0.382], ["C", 0.3333, 0.5, 0.382], ["C", 0.5, 0.8333, 0.382], ["C", 0.5, 0.3333, 0.382], ["C", 0.6667, 0.6667, 0.382], ["C", 0.8333, 0.0, 0.382], ["C", 0.6667, 0.1667, 0.382], ["C", 0.8333, 0.5, 0.382], ["C", 0.0, 0.8333, 0.382], ["C", 0.0, 0.3333, 0.382], ["H", 0.1667, 0.6667, 0.3575], ["H", 0.3333, 0.0, 0.3575], ["H", 0.1667, 0.1667, 0.3575], ["H", 0.3333, 0.5, 0.3575], ["H", 0.5, 0.8333, 0.3575], ["H", 0.5, 0.3333, 0.3575], ["H", 0.6667, 0.6667, 0.3575], ["H", 0.8333, 0.0, 0.3575], ["H", 0.6667, 0.1667, 0.3575], ["H", 0.8333, 0.5, 0.3575], ["H", 0.0, 0.8333, 0.3575], ["H", 0.0, 0.3333, 0.3575], ["Si", 0.9986, 0.4989, 0.0009], ["Si", 0.163, 0.837, 0.9995], ["Si", 0.0003, 0.005, 0.0009], ["Si", 0.1625, 0.332, 0.9996], ["Si", 0.3345, 0.6677, 0.9981], ["Si", 0.3346, 0.1697, 0.0009], ["Si", 0.5, 0.5018, 0.0014], ["Si", 0.6692, 0.833, 0.999], ["Si", 0.4912, 0.0008, 0.996], ["Si", 0.6666, 0.3359, 0.9994], ["Si", 0.8325, 0.6646, 0.0003], ["Si", 0.8327, 0.1662, 0.0009], ["C", 0.1676, 0.6697, 0.0127], ["C", 0.3308, 0.001, 0.0143], ["C", 0.1674, 0.1687, 0.0145], ["C", 0.3309, 0.5, 0.0137], ["C", 0.5011, 0.8368, 0.0118], ["C", 0.5009, 0.3353, 0.0147], ["C", 0.667, 0.6673, 0.0147], ["C", 0.8317, 0.999, 0.0148], ["C", 0.6623, 0.1656, 0.0122], ["C", 0.8321, 0.4997, 0.0148], ["C", 0.9969, 0.8348, 0.0142], ["C", 0.9989, 0.3331, 0.0153], ["Si", 0.1674, 0.6676, 0.0569], ["Si", 0.3332, 0.9999, 0.0573], ["Si", 0.1668, 0.167, 0.0577], ["Si", 0.3325, 0.5001, 0.0573], ["Si", 0.5003, 0.8346, 0.0564], ["Si", 0.5004, 0.3336, 0.0578], ["Si", 0.6669, 0.6671, 0.0577], ["Si", 0.8327, 0.9993, 0.0578], ["Si", 0.6652, 0.166, 0.0567], ["Si", 0.8328, 0.4997, 0.0577], ["Si", 0.9995, 0.8337, 0.0575], ["Si", 1.0, 0.3333, 0.0579], ["C", 0.1667, 0.5, 0.0719], ["C", 0.3333, 0.8333, 0.0719], ["C", 0.1667, 1.0, 0.0719], ["C", 0.3333, 0.3333, 0.0719], ["C", 0.5, 0.6667, 0.0719], ["C", 0.5, 0.1667, 0.0719], ["C", 0.6667, 0.5, 0.0719], ["C", 0.8333, 0.8333, 0.0719], ["C", 0.6667, 1.0, 0.0719], ["C", 0.8333, 0.3333, 0.0719], ["C", 0.0, 0.6667, 0.0719], ["C", 0.0, 0.1667, 0.0719], ["Si", 0.1667, 0.5, 0.1152], ["Si", 0.3333, 0.8333, 0.1152], ["Si", 0.1667, 1.0, 0.1152], ["Si", 0.3333, 0.3333, 0.1152], ["Si", 0.5, 0.6667, 0.1152], ["Si", 0.5, 0.1667, 0.1152], ["Si", 0.6667, 0.5, 0.1152], ["Si", 0.8333, 0.8333, 0.1152], ["Si", 0.6667, 1.0, 0.1152], ["Si", 0.8333, 0.3333, 0.1152], ["Si", 0.0, 0.6667, 0.1152], ["Si", 0.0, 0.1667, 0.1152], ["C", 0.1667, 0.6667, 0.1296], ["C", 0.3333, 0.0, 0.1296], ["C", 0.1667, 0.1667, 0.1296], ["C", 0.3333, 0.5, 0.1296], ["C", 0.5, 0.8333, 0.1296], ["C", 0.5, 0.3333, 0.1296], ["C", 0.6667, 0.6667, 0.1296], ["C", 0.8333, 0.0, 0.1296], ["C", 0.6667, 0.1667, 0.1296], ["C", 0.8333, 0.5, 0.1296], ["C", 0.0, 0.8333, 0.1296], ["C", 0.0, 0.3333, 0.1296], ["Si", 0.1667, 0.6667, 0.1728], ["Si", 0.3333, 0.0, 0.1728], ["Si", 0.1667, 0.1667, 0.1728], ["Si", 0.3333, 0.5, 0.1728], ["Si", 0.5, 0.8333, 0.1728], ["Si", 0.5, 0.3333, 0.1728], ["Si", 0.6667, 0.6667, 0.1728], ["Si", 0.8333, 0.0, 0.1728], ["Si", 0.6667, 0.1667, 0.1728], ["Si", 0.8333, 0.5, 0.1728], ["Si", 0.0, 0.8333, 0.1728], ["Si", 0.0, 0.3333, 0.1728], ["C", 1.0, 0.5, 0.187], ["C", 0.1667, 0.8333, 0.187], ["C", 0.0, 0.0, 0.187], ["C", 0.1667, 0.3333, 0.187], ["C", 0.3333, 0.6667, 0.187], ["C", 0.3333, 0.1667, 0.187], ["C", 0.5, 0.5, 0.187], ["C", 0.6667, 0.8333, 0.187], ["C", 0.5, 1.0, 0.187], ["C", 0.6667, 0.3333, 0.187], ["C", 0.8333, 0.6667, 0.187], ["C", 0.8333, 0.1667, 0.187], ["Si", 1.0, 0.5, 0.2303], ["Si", 0.1667, 0.8333, 0.2303], ["Si", 0.0, 0.0, 0.2303], ["Si", 0.1667, 0.3333, 0.2303], ["Si", 0.3333, 0.6667, 0.2303], ["Si", 0.3333, 0.1667, 0.2303], ["Si", 0.5, 0.5, 0.2303], ["Si", 0.6667, 0.8333, 0.2303], ["Si", 0.5, 1.0, 0.2303], ["Si", 0.6667, 0.3333, 0.2303], ["Si", 0.8333, 0.6667, 0.2303], ["Si", 0.8333, 0.1667, 0.2303], ["C", 0.1667, 0.6667, 0.2447], ["C", 0.3333, 0.0, 0.2447], ["C", 0.1667, 0.1667, 0.2447], ["C", 0.3333, 0.5, 0.2447], ["C", 0.5, 0.8333, 0.2447], ["C", 0.5, 0.3333, 0.2447], ["C", 0.6667, 0.6667, 0.2447], ["C", 0.8333, 0.0, 0.2447], ["C", 0.6667, 0.1667, 0.2447], ["C", 0.8333, 0.5, 0.2447], ["C", 0.0, 0.8333, 0.2447], ["C", 0.0, 0.3333, 0.2447], ["H", 0.1667, 0.6667, 0.2692], ["H", 0.3333, 0.0, 0.2692], ["H", 0.1667, 0.1667, 0.2692], ["H", 0.3333, 0.5, 0.2692], ["H", 0.5, 0.8333, 0.2692], ["H", 0.5, 0.3333, 0.2692], ["H", 0.6667, 0.6667, 0.2692], ["H", 0.8333, 0.0, 0.2692], ["H", 0.6667, 0.1667, 0.2692], ["H", 0.8333, 0.5, 0.2692], ["H", 0.0, 0.8333, 0.2692], ["H", 0.0, 0.3333, 0.2692], ["Zr", 0.2601, 0.5902, 0.8227], ["O", 0.8337, 0.6705, 0.6631], ["O", 0.6736, 0.4259, 0.9037], ["O", 0.1731, 0.8299, 0.6646], ["O", 0.4919, 0.4966, 0.8468], ["Zr", 0.1224, 0.693, 0.7675], ["O", 0.27, 0.686, 0.8654], ["O", 0.1528, 0.8552, 0.9623], ["O", 1.0, 0.5972, 0.9046], ["Zr", 0.1994, 0.7115, 0.6969], ["O", 0.4464, 0.4903, 0.9069], ["O", 0.2962, 0.6652, 0.7775], ["O", 0.0439, 0.5586, 0.7265], ["O", 0.3505, 0.1997, 0.9052], ["Zr", 0.8898, 0.4757, 0.8171], ["O", 0.1077, 0.2693, 0.9007], ["O", 0.9277, 0.872, 0.7465], ["O", 0.8763, 0.1045, 0.7886], ["O", 0.7247, 0.9957, 0.7204], ["O", 0.2923, 0.2332, 0.8371], ["O", 0.1042, 0.9111, 0.8479], ["O", 0.4497, 0.2102, 0.7927], ["O", 0.6751, 0.3419, 0.6668], ["Zr", 0.9178, 0.1049, 0.6969], ["O", 0.5977, 0.0335, 0.7887], ["O", 0.8463, 0.1599, 0.9642], ["O", 0.6907, 0.0358, 0.8536], ["O", 0.0094, 0.5151, 0.6667], ["Zr", 0.7729, 0.6775, 0.7572], ["Zr", 0.468, 0.8876, 0.8665], ["Zr", 0.6859, 0.9071, 0.8109], ["Zr", 0.5053, 0.6816, 0.9327], ["O", 0.4561, 0.9997, 0.9589], ["Zr", 0.0906, 0.2512, 0.8073], ["O", 0.0542, 0.8804, 0.9055], ["Zr", 0.2915, 0.9954, 0.9315], ["O", 0.5055, 0.5066, 0.9637], ["O", 0.5339, 0.8228, 0.9021], ["Ti", 0.5859, 0.1846, 0.8109], ["O", 0.152, 0.8223, 0.7296], ["Ti", 0.9908, 0.1854, 0.937], ["O", 0.5333, 0.005, 0.6628], ["Ti", 0.4706, 0.395, 0.8096], ["O", 0.4794, 0.7791, 0.8286], ["O", 0.9815, 0.0073, 0.6652], ["Zr", 0.1083, 0.7339, 0.8717], ["O", 0.3468, 0.6966, 0.6645], ["Zr", 0.2902, 0.3374, 0.8766], ["O", 0.3224, 0.4389, 0.7938], ["Zr", 0.7637, 0.1555, 0.7574], ["Zr", 0.6864, 0.5556, 0.8675], ["O", 0.8879, 0.3494, 0.8512], ["O", 0.4155, 0.9233, 0.7119], ["O", 0.8722, 0.2687, 0.9141], ["O", 0.8848, 0.6246, 0.8519], ["Zr", 0.4343, 0.5935, 0.7564], ["Zr", 0.6603, 0.5908, 0.6887], ["O", 0.665, 0.3474, 0.9613], ["Zr", 0.2573, 0.0419, 0.8179], ["O", 0.5849, 0.5123, 0.7798], ["O", 0.1994, 0.9024, 0.7828], ["Zr", 0.857, 0.4374, 0.9289], ["Zr", 0.8919, 0.8345, 0.9348], ["O", 0.337, 0.1383, 0.7219], ["O", 0.3575, 0.1745, 0.6645], ["O", 0.986, 0.4874, 0.9643], ["O", 0.6283, 0.6997, 0.7218], ["O", 0.3464, 0.1809, 0.9631], ["O", 0.0525, 0.4193, 0.7976], ["O", 0.8431, 0.1873, 0.6646], ["O", 0.9069, 0.618, 0.7796], ["O", 0.1819, 0.3981, 0.8464], ["O", 0.3122, 0.9064, 0.8936], ["O", 0.7616, 0.3058, 0.7871], ["O", 0.1638, 0.3193, 0.6662], ["O", 0.9978, 0.0175, 0.9626], ["O", 0.758, 0.7265, 0.8985], ["O", 0.4371, 0.0419, 0.8376], ["Zr", 0.1434, 0.0033, 0.7463], ["O", 0.4796, 0.4739, 0.6637], ["Zr", 0.537, 0.8335, 0.6982], ["O", 0.1541, 0.1189, 0.7858], ["O", 0.8374, 0.6635, 0.9626], ["Zr", 0.9282, 0.9121, 0.8672], ["O", 0.6493, 0.3798, 0.8314], ["O", 0.764, 0.5382, 0.7208], ["O", 0.143, 0.3122, 0.9623], ["Zr", 0.8851, 0.1912, 0.8726], ["Zr", 0.489, 0.1229, 0.6964], ["O", 0.1026, 0.1536, 0.7207], ["O", 0.9227, 0.2744, 0.724], ["O", 0.6556, 0.803, 0.6641], ["Zr", 0.2892, 0.2826, 0.6971], ["O", 0.6329, 0.7671, 0.7766], ["O", 0.6802, 0.8165, 0.9609], ["O", 0.6636, 0.2325, 0.7231], ["O", 0.7677, 0.8052, 0.838], ["O", 0.3656, 0.6721, 0.7211], ["Zr", 0.8584, 0.4066, 0.7032], ["O", 0.4014, 0.4333, 0.7262], ["Zr", 0.4979, 0.3535, 0.9335], ["O", 0.8915, 0.0141, 0.9064], ["O", 0.3531, 0.6669, 0.9607], ["O", 0.9864, 0.1062, 0.8455], ["O", 0.1073, 0.6576, 0.8218]]}, "structure_after_r2scan": {"lattice_angstrom": [[9.228, 5.328, 0.0], [-9.228, 5.328, 0.0], [0.0, 0.0, 43.727]], "sites_fractional": [["Si", 0.0016, 0.5015, 0.6276], ["Si", 0.1674, 0.8335, 0.6272], ["Si", 0.9967, 0.9997, 0.628], ["Si", 0.1637, 0.3298, 0.6281], ["Si", 0.3347, 0.6705, 0.6273], ["Si", 0.3355, 0.1656, 0.6267], ["Si", 0.4947, 0.4933, 0.6261], ["Si", 0.6656, 0.8295, 0.6266], ["Si", 0.5024, 0.9984, 0.6266], ["Si", 0.6675, 0.3327, 0.6282], ["Si", 0.8368, 0.6674, 0.6258], ["Si", 0.8322, 0.1681, 0.6265], ["C", 0.1665, 0.6663, 0.6126], ["C", 0.3353, 0.9992, 0.6129], ["C", 0.1669, 0.1652, 0.6133], ["C", 0.3308, 0.4994, 0.6137], ["C", 0.5014, 0.8329, 0.6122], ["C", 0.5014, 0.332, 0.6124], ["C", 0.665, 0.6627, 0.6127], ["C", 0.8309, 0.9991, 0.6127], ["C", 0.666, 0.1672, 0.6125], ["C", 0.8341, 0.4985, 0.6131], ["C", 0.0014, 0.8354, 0.6128], ["C", 0.0007, 0.3344, 0.6131], ["Si", 0.1664, 0.6662, 0.5694], ["Si", 0.3335, 0.9998, 0.5694], ["Si", 0.1665, 0.1661, 0.5697], ["Si", 0.3324, 0.4998, 0.5696], ["Si", 0.5004, 0.8333, 0.5691], ["Si", 0.5006, 0.333, 0.5692], ["Si", 0.666, 0.6657, 0.5692], ["Si", 0.8326, 0.9997, 0.5694], ["Si", 0.6665, 0.167, 0.5693], ["Si", 0.8334, 0.4991, 0.5695], ["Si", 0.0006, 0.8341, 0.5694], ["Si", 0.0004, 0.3338, 0.5696], ["C", 0.1667, 0.5, 0.5549], ["C", 0.3333, 0.8333, 0.5549], ["C", 0.1667, 1.0, 0.5549], ["C", 0.3333, 0.3333, 0.5549], ["C", 0.5, 0.6667, 0.5549], ["C", 0.5, 0.1667, 0.5549], ["C", 0.6667, 0.5, 0.5549], ["C", 0.8333, 0.8333, 0.5549], ["C", 0.6667, 1.0, 0.5549], ["C", 0.8333, 0.3333, 0.5549], ["C", 0.0, 0.6667, 0.5549], ["C", 0.0, 0.1667, 0.5549], ["Si", 0.1667, 0.5, 0.5115], ["Si", 0.3333, 0.8333, 0.5115], ["Si", 0.1667, 1.0, 0.5115], ["Si", 0.3333, 0.3333, 0.5115], ["Si", 0.5, 0.6667, 0.5115], ["Si", 0.5, 0.1667, 0.5115], ["Si", 0.6667, 0.5, 0.5115], ["Si", 0.8333, 0.8333, 0.5115], ["Si", 0.6667, 1.0, 0.5115], ["Si", 0.8333, 0.3333, 0.5115], ["Si", 0.0, 0.6667, 0.5115], ["Si", 0.0, 0.1667, 0.5115], ["C", 0.1667, 0.6667, 0.4971], ["C", 0.3333, 0.0, 0.4971], ["C", 0.1667, 0.1667, 0.4971], ["C", 0.3333, 0.5, 0.4971], ["C", 0.5, 0.8333, 0.4971], ["C", 0.5, 0.3333, 0.4971], ["C", 0.6667, 0.6667, 0.4971], ["C", 0.8333, 0.0, 0.4971], ["C", 0.6667, 0.1667, 0.4971], ["C", 0.8333, 0.5, 0.4971], ["C", 0.0, 0.8333, 0.4971], ["C", 0.0, 0.3333, 0.4971], ["Si", 0.1667, 0.6667, 0.454], ["Si", 0.3333, 0.0, 0.454], ["Si", 0.1667, 0.1667, 0.454], ["Si", 0.3333, 0.5, 0.454], ["Si", 0.5, 0.8333, 0.454], ["Si", 0.5, 0.3333, 0.454], ["Si", 0.6667, 0.6667, 0.454], ["Si", 0.8333, 0.0, 0.454], ["Si", 0.6667, 0.1667, 0.454], ["Si", 0.8333, 0.5, 0.454], ["Si", 0.0, 0.8333, 0.454], ["Si", 0.0, 0.3333, 0.454], ["C", 1.0, 0.5, 0.4397], ["C", 0.1667, 0.8333, 0.4397], ["C", 0.0, 0.0, 0.4397], ["C", 0.1667, 0.3333, 0.4397], ["C", 0.3333, 0.6667, 0.4397], ["C", 0.3333, 0.1667, 0.4397], ["C", 0.5, 0.5, 0.4397], ["C", 0.6667, 0.8333, 0.4397], ["C", 0.5, 1.0, 0.4397], ["C", 0.6667, 0.3333, 0.4397], ["C", 0.8333, 0.6667, 0.4397], ["C", 0.8333, 0.1667, 0.4397], ["Si", 1.0, 0.5, 0.3964], ["Si", 0.1667, 0.8333, 0.3964], ["Si", 0.0, 0.0, 0.3964], ["Si", 0.1667, 0.3333, 0.3964], ["Si", 0.3333, 0.6667, 0.3964], ["Si", 0.3333, 0.1667, 0.3964], ["Si", 0.5, 0.5, 0.3964], ["Si", 0.6667, 0.8333, 0.3964], ["Si", 0.5, 1.0, 0.3964], ["Si", 0.6667, 0.3333, 0.3964], ["Si", 0.8333, 0.6667, 0.3964], ["Si", 0.8333, 0.1667, 0.3964], ["C", 0.1667, 0.6667, 0.382], ["C", 0.3333, 0.0, 0.382], ["C", 0.1667, 0.1667, 0.382], ["C", 0.3333, 0.5, 0.382], ["C", 0.5, 0.8333, 0.382], ["C", 0.5, 0.3333, 0.382], ["C", 0.6667, 0.6667, 0.382], ["C", 0.8333, 0.0, 0.382], ["C", 0.6667, 0.1667, 0.382], ["C", 0.8333, 0.5, 0.382], ["C", 0.0, 0.8333, 0.382], ["C", 0.0, 0.3333, 0.382], ["H", 0.1667, 0.6667, 0.3575], ["H", 0.3333, 0.0, 0.3575], ["H", 0.1667, 0.1667, 0.3575], ["H", 0.3333, 0.5, 0.3575], ["H", 0.5, 0.8333, 0.3575], ["H", 0.5, 0.3333, 0.3575], ["H", 0.6667, 0.6667, 0.3575], ["H", 0.8333, 0.0, 0.3575], ["H", 0.6667, 0.1667, 0.3575], ["H", 0.8333, 0.5, 0.3575], ["H", 0.0, 0.8333, 0.3575], ["H", 0.0, 0.3333, 0.3575], ["Si", 0.9966, 0.4971, 0.0004], ["Si", 0.1635, 0.835, 0.9994], ["Si", 0.9983, 0.002, 0.0003], ["Si", 0.1608, 0.3297, 0.9993], ["Si", 0.3335, 0.6658, 0.9982], ["Si", 0.3342, 0.1682, 0.0008], ["Si", 0.4989, 0.5006, 0.001], ["Si", 0.6669, 0.831, 0.9992], ["Si", 0.4941, 0.9995, 0.9973], ["Si", 0.6653, 0.3346, 0.9992], ["Si", 0.8321, 0.6638, 0.0002], ["Si", 0.8317, 0.1645, 0.0008], ["C", 0.1662, 0.6674, 0.0126], ["C", 0.3312, 0.9997, 0.0143], ["C", 0.166, 0.1663, 0.014], ["C", 0.3295, 0.4979, 0.0135], ["C", 0.5, 0.8346, 0.0123], ["C", 0.4999, 0.3343, 0.0146], ["C", 0.6661, 0.6659, 0.0146], ["C", 0.8308, 0.9975, 0.0146], ["C", 0.663, 0.1655, 0.0126], ["C", 0.8313, 0.4986, 0.0146], ["C", 0.9974, 0.8337, 0.0139], ["C", 0.9981, 0.3321, 0.015], ["Si", 0.167, 0.667, 0.0567], ["Si", 0.3331, 0.9997, 0.0573], ["Si", 0.1665, 0.1665, 0.0575], ["Si", 0.3321, 0.4994, 0.0571], ["Si", 0.5002, 0.834, 0.0566], ["Si", 0.5003, 0.3335, 0.0577], ["Si", 0.6668, 0.6667, 0.0576], ["Si", 0.8326, 0.999, 0.0576], ["Si", 0.6656, 0.1662, 0.0568], ["Si", 0.8325, 0.4995, 0.0576], ["Si", 0.9996, 0.8336, 0.0574], ["Si", 0.9999, 0.3332, 0.0577], ["C", 0.1667, 0.5, 0.0719], ["C", 0.3333, 0.8333, 0.0719], ["C", 0.1667, 1.0, 0.0719], ["C", 0.3333, 0.3333, 0.0719], ["C", 0.5, 0.6667, 0.0719], ["C", 0.5, 0.1667, 0.0719], ["C", 0.6667, 0.5, 0.0719], ["C", 0.8333, 0.8333, 0.0719], ["C", 0.6667, 1.0, 0.0719], ["C", 0.8333, 0.3333, 0.0719], ["C", 0.0, 0.6667, 0.0719], ["C", 0.0, 0.1667, 0.0719], ["Si", 0.1667, 0.5, 0.1152], ["Si", 0.3333, 0.8333, 0.1152], ["Si", 0.1667, 1.0, 0.1152], ["Si", 0.3333, 0.3333, 0.1152], ["Si", 0.5, 0.6667, 0.1152], ["Si", 0.5, 0.1667, 0.1152], ["Si", 0.6667, 0.5, 0.1152], ["Si", 0.8333, 0.8333, 0.1152], ["Si", 0.6667, 1.0, 0.1152], ["Si", 0.8333, 0.3333, 0.1152], ["Si", 0.0, 0.6667, 0.1152], ["Si", 0.0, 0.1667, 0.1152], ["C", 0.1667, 0.6667, 0.1296], ["C", 0.3333, 0.0, 0.1296], ["C", 0.1667, 0.1667, 0.1296], ["C", 0.3333, 0.5, 0.1296], ["C", 0.5, 0.8333, 0.1296], ["C", 0.5, 0.3333, 0.1296], ["C", 0.6667, 0.6667, 0.1296], ["C", 0.8333, 0.0, 0.1296], ["C", 0.6667, 0.1667, 0.1296], ["C", 0.8333, 0.5, 0.1296], ["C", 0.0, 0.8333, 0.1296], ["C", 0.0, 0.3333, 0.1296], ["Si", 0.1667, 0.6667, 0.1728], ["Si", 0.3333, 0.0, 0.1728], ["Si", 0.1667, 0.1667, 0.1728], ["Si", 0.3333, 0.5, 0.1728], ["Si", 0.5, 0.8333, 0.1728], ["Si", 0.5, 0.3333, 0.1728], ["Si", 0.6667, 0.6667, 0.1728], ["Si", 0.8333, 0.0, 0.1728], ["Si", 0.6667, 0.1667, 0.1728], ["Si", 0.8333, 0.5, 0.1728], ["Si", 0.0, 0.8333, 0.1728], ["Si", 0.0, 0.3333, 0.1728], ["C", 1.0, 0.5, 0.187], ["C", 0.1667, 0.8333, 0.187], ["C", 0.0, 0.0, 0.187], ["C", 0.1667, 0.3333, 0.187], ["C", 0.3333, 0.6667, 0.187], ["C", 0.3333, 0.1667, 0.187], ["C", 0.5, 0.5, 0.187], ["C", 0.6667, 0.8333, 0.187], ["C", 0.5, 1.0, 0.187], ["C", 0.6667, 0.3333, 0.187], ["C", 0.8333, 0.6667, 0.187], ["C", 0.8333, 0.1667, 0.187], ["Si", 1.0, 0.5, 0.2303], ["Si", 0.1667, 0.8333, 0.2303], ["Si", 0.0, 0.0, 0.2303], ["Si", 0.1667, 0.3333, 0.2303], ["Si", 0.3333, 0.6667, 0.2303], ["Si", 0.3333, 0.1667, 0.2303], ["Si", 0.5, 0.5, 0.2303], ["Si", 0.6667, 0.8333, 0.2303], ["Si", 0.5, 1.0, 0.2303], ["Si", 0.6667, 0.3333, 0.2303], ["Si", 0.8333, 0.6667, 0.2303], ["Si", 0.8333, 0.1667, 0.2303], ["C", 0.1667, 0.6667, 0.2447], ["C", 0.3333, 0.0, 0.2447], ["C", 0.1667, 0.1667, 0.2447], ["C", 0.3333, 0.5, 0.2447], ["C", 0.5, 0.8333, 0.2447], ["C", 0.5, 0.3333, 0.2447], ["C", 0.6667, 0.6667, 0.2447], ["C", 0.8333, 0.0, 0.2447], ["C", 0.6667, 0.1667, 0.2447], ["C", 0.8333, 0.5, 0.2447], ["C", 0.0, 0.8333, 0.2447], ["C", 0.0, 0.3333, 0.2447], ["H", 0.1667, 0.6667, 0.2692], ["H", 0.3333, 0.0, 0.2692], ["H", 0.1667, 0.1667, 0.2692], ["H", 0.3333, 0.5, 0.2692], ["H", 0.5, 0.8333, 0.2692], ["H", 0.5, 0.3333, 0.2692], ["H", 0.6667, 0.6667, 0.2692], ["H", 0.8333, 0.0, 0.2692], ["H", 0.6667, 0.1667, 0.2692], ["H", 0.8333, 0.5, 0.2692], ["H", 0.0, 0.8333, 0.2692], ["H", 0.0, 0.3333, 0.2692], ["Zr", 0.2445, 0.5819, 0.8235], ["O", 0.8367, 0.6682, 0.663], ["O", 0.6673, 0.4251, 0.9033], ["O", 0.172, 0.8293, 0.6643], ["O", 0.4764, 0.4885, 0.8467], ["Zr", 0.1169, 0.6933, 0.7663], ["O", 0.2592, 0.6826, 0.8651], ["O", 0.1602, 0.8534, 0.9619], ["O", 0.995, 0.578, 0.9025], ["Zr", 0.1791, 0.6916, 0.6943], ["O", 0.4241, 0.4786, 0.9071], ["O", 0.2851, 0.6642, 0.7785], ["O", 0.0246, 0.5594, 0.7264], ["O", 0.3476, 0.1972, 0.9047], ["Zr", 0.8777, 0.4714, 0.8164], ["O", 0.0935, 0.251, 0.8993], ["O", 0.9291, 0.8611, 0.7432], ["O", 0.8654, 0.1062, 0.786], ["O", 0.7367, 0.9934, 0.7194], ["O", 0.278, 0.2283, 0.8356], ["O", 0.0935, 0.9083, 0.8464], ["O", 0.4397, 0.208, 0.792], ["O", 0.6695, 0.3292, 0.6666], ["Zr", 0.9208, 0.1107, 0.696], ["O", 0.5899, 0.0299, 0.7902], ["O", 0.8401, 0.1562, 0.9639], ["O", 0.6802, 0.026, 0.8553], ["O", 0.0062, 0.5122, 0.6663], ["Zr", 0.7638, 0.6774, 0.7575], ["Zr", 0.453, 0.8838, 0.8665], ["Zr", 0.6765, 0.9076, 0.8126], ["Zr", 0.4999, 0.6784, 0.9315], ["O", 0.4685, 0.0002, 0.9598], ["Zr", 0.0759, 0.2457, 0.8054], ["O", 0.0047, 0.8397, 0.9017], ["Zr", 0.3086, 0.9937, 0.9341], ["O", 0.5022, 0.5047, 0.9633], ["O", 0.5123, 0.8229, 0.9036], ["Ti", 0.5792, 0.1886, 0.8111], ["O", 0.1767, 0.8303, 0.7277], ["Ti", 0.984, 0.1777, 0.9373], ["O", 0.5117, 0.996, 0.6646], ["Ti", 0.458, 0.3914, 0.8086], ["O", 0.4694, 0.776, 0.8286], ["O", 0.9793, 0.005, 0.6648], ["Zr", 0.0921, 0.7268, 0.8715], ["O", 0.3407, 0.6914, 0.6647], ["Zr", 0.2786, 0.3267, 0.8764], ["O", 0.3102, 0.4389, 0.7943], ["Zr", 0.737, 0.1403, 0.755], ["Zr", 0.6721, 0.5596, 0.8677], ["O", 0.8569, 0.3318, 0.8493], ["O", 0.4886, 0.9817, 0.7232], ["O", 0.8669, 0.2628, 0.9137], ["O", 0.8683, 0.6179, 0.8522], ["Zr", 0.4222, 0.5997, 0.7569], ["Zr", 0.6633, 0.6208, 0.6872], ["O", 0.6603, 0.3444, 0.9611], ["Zr", 0.2484, 0.0393, 0.8172], ["O", 0.5666, 0.5089, 0.7779], ["O", 0.1878, 0.8985, 0.7821], ["Zr", 0.8499, 0.4312, 0.9286], ["Zr", 0.8653, 0.8256, 0.9342], ["O", 0.3407, 0.1499, 0.722], ["O", 0.3513, 0.1742, 0.6644], ["O", 0.9809, 0.4839, 0.9637], ["O", 0.6039, 0.7021, 0.7224], ["O", 0.3472, 0.1769, 0.9629], ["O", 0.0417, 0.4184, 0.7974], ["O", 0.834, 0.1799, 0.6638], ["O", 0.8976, 0.6181, 0.7792], ["O", 0.1602, 0.3853, 0.8465], ["O", 0.2938, 0.9023, 0.8936], ["O", 0.7487, 0.3001, 0.7862], ["O", 0.158, 0.317, 0.6658], ["O", 0.991, 0.0105, 0.9618], ["O", 0.7043, 0.7024, 0.9036], ["O", 0.4283, 0.0425, 0.8375], ["Zr", 0.1436, 0.002, 0.7447], ["O", 0.4846, 0.4782, 0.6646], ["Zr", 0.5318, 0.8452, 0.6996], ["O", 0.145, 0.1148, 0.7841], ["O", 0.8375, 0.6648, 0.9625], ["Zr", 0.9208, 0.9111, 0.866], ["O", 0.6351, 0.38, 0.8295], ["O", 0.7492, 0.5508, 0.7197], ["O", 0.1373, 0.3062, 0.9618], ["Zr", 0.8779, 0.1895, 0.8721], ["Zr", 0.4953, 0.1373, 0.6972], ["O", 0.1016, 0.1513, 0.72], ["O", 0.9111, 0.2738, 0.723], ["O", 0.6548, 0.8082, 0.6646], ["Zr", 0.2859, 0.287, 0.697], ["O", 0.634, 0.7703, 0.778], ["O", 0.674, 0.8155, 0.9611], ["O", 0.6654, 0.2584, 0.725], ["O", 0.7473, 0.7899, 0.841], ["O", 0.3496, 0.6938, 0.7217], ["Zr", 0.8466, 0.4075, 0.7033], ["O", 0.3622, 0.4387, 0.7273], ["Zr", 0.4925, 0.353, 0.9329], ["O", 0.8785, 0.0042, 0.9056], ["O", 0.3513, 0.6651, 0.961], ["O", 0.9666, 0.0955, 0.8425], ["O", 0.093, 0.6515, 0.8223]]}, "definitions": "The barrier for holes is the channel's valence edge less the insulator's, and that for electrons is the insulator's conduction edge less the channel's. By our own rule, the glass's valence edge passes over one filled level for every 20 anions, which in oxides usually puts it 0.2 to 0.7 eV under the highest, and with nitrogen can put it further. Its conduction edge passes over up to as many empty levels that are spread over fewer than ten atoms.", "run_times": ["r²SCAN and HSE06 on the channel's crystal (8 atoms): 8 s on 16 vCPUs (Intel Xeon).", "melt, quench and vibrations of the glass with PET-MAD, 6 runs (99 atoms): 1,673 to 2,534 s each on 4 vCPUs (AMD EPYC, Intel Xeon).", "r²SCAN relaxation of the glass in the DFT code, 6 runs (99 atoms): 88 to 442 s each on 16 vCPUs (AMD EPYC, Intel Xeon).", "levels of the glass in the DFT code, once with HSE06 and twice with dielectric-dependent PBE0, 6 runs (99 atoms): 208 to 513 s each on 16 vCPUs (AMD EPYC, Intel Xeon).", "melt and quench of the insulator on the channel with PET-MAD, 10 runs (273 atoms): 1,395 to 2,057 s each on 16 vCPUs (AMD EPYC).", "r²SCAN relaxation of the stack in the DFT code, 10 runs (369 atoms): 196 to 669 s each on 16 vCPUs (Intel Xeon)."]}